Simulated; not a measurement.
{"material": "Nb₃Te on 6H-SiC(000-1)", "family": "contacts to silicon carbide", "design": {"semiconductor": "6H-SiC", "face": "(000-1)", "contact": "Nb3Te"}, "name": "Nb₃Te on 6H-SiC(000-1)", "semiconductor": "6H-SiC", "semiconductor_face": "(000-1)", "contact": "Nb3Te", "contact_structure": "relaxed from COD 1523365", "contact_space_group": "Pm-3n", "spin": "none, so any magnetic order is left out", "terminating_element": null, "segregated_element": null, "method": "Periodic cells of alternating semiconductor and contact, each with two interfaces and its own orientation of the contact, which takes the strain. The learned potential PET-MAD chose each cell's endings and arrangement. Our DFT code then relaxed all but the semiconductor's middle in r²SCAN (PAW, 480 eV). A barrier joins r²SCAN's Fermi level to the bulk's HSE06 band edges through the electrostatic potential in that middle, with spin–orbit coupling in the valence edge. It is the named face's, and the interface energy is the mean of that face's and the opposite one's. The interface energy is against the bulk semiconductor and the strained contact, whose strain energy is the learned potential's, at the chemical potentials given, which are in the middle of any range that is left free, and against the pure element for any added atoms. That with no reservoir has each cell at the potentials that favour it least, of those that the two crystals allow. A relaxation has settled once its forces are under 0.12 eV/Å and the next step promises under 0.03 eV, or once they are under 0.35 eV/Å and two steps have gained under 0.03 eV.", "check_against_measurements": {"summary": "This method failed its comparison with measurements on such contacts. Against 8 published barriers of cleanly laid or reacted contacts on bare 6H-SiC, it was 0.39 eV off (root mean square), and 0.18 eV too high on average. Seven more, on oxygen-covered 3C-SiC, were 0.71 eV too low. Over all 15, the difference between two contacts was 0.51 eV off, which is worse than the 0.41 eV of predicting none, and had the right sign in only 12 of 23 pairs that differ by 0.2 eV or more. Most compounds, and interface energies, are unchecked. The calculated gaps are 0.11 to 0.14 eV under the measured ones in Hara's thesis (Kyoto University). So these values are this method's, and aren't known to be a real contact's.", "properties": {}}, "notes": ["with one cell, the barrier is that of the arrangement found, and another search could give a different one", "on this polar face the barrier is rough, as the potential's slope in the semiconductor's middle is followed in a straight line to the face", "every interface is clean and at 0 K; the search lets the outer 3 to 4 Å of each crystal mix, which for a reactive metal can take up most or all of the contact, as that may be only 11 Å thick", "the search is short and can miss the lowest arrangement, and the barriers have no image lowering or band bending", "the k-mesh is shifted to leave out the zone's centre, so states at a band's very edge aren't sampled; a negative barrier means that the Fermi level lies in the band, and its size is rough", "VASP supplied the band edges' small steps from the k-mesh to the true extrema, and the spin–orbit shift", "the search could add or remove outer atoms, so the element that meets the contact needn't be the one that usually ends this face"], "electron_barrier_eV": 1.42, "hole_barrier_eV": 1.49, "hse06_band_gap_eV": 2.91, "interface_energy_J_per_m2": 1.76, "interface_energy_with_no_reservoir_J_per_m2": 1.86, "values_are": "means over the cells", "cells_without_a_result": 0, "barrier_standard_error_eV": 0.27, "barrier_standard_error_is": "from the 0.27 eV by which such a contact's cells usually scatter", "chemical_potentials_against_the_elements_eV": {"Si": -0.36, "C": -0.36, "Nb": -0.15, "Te": -0.46}, "cells": [{"contact_face": "(210)", "contact_strains_percent": [4.5, 1.2], "area_angstrom2": 65.6, "formula": "C72Nb36Si73Te11", "electron_barrier_eV": 1.42, "hole_barrier_eV": 1.49, "interface_energy_J_per_m2": 1.76, "rough_electron_barrier_at_the_opposite_face_eV": 0.61, "k_mesh": [6, 2, 1], "largest_force_eV_per_angstrom": 0.094, "relaxation_settled": true, "thickest_mixed_layer_angstrom": 0.0, "contact_atoms": 47, "contact_atoms_over_3.6_angstrom_from_the_semiconductors": 30, "structure_from_the_learned_potential": {"lattice_angstrom": [[4.615, 2.664, 0.0], [-6.153, 10.658, 0.0], [-2.532, -0.544, 36.688]], "species": ["Nb", "Nb", "Nb", "Nb", "Te", "Nb", "Te", "Te", "Nb", "Nb", "Nb", "Nb", "Nb", "Nb", "Si", "Si", "Si", "Si", "Si", "Si", "Si", "Si", "C", "C", "C", "C", "C", "C", "C", "C", "Si", "Si", "Si", "Si", "Si", "Si", "Si", "Si", "C", "C", "C", "C", "C", "C", "C", "C", "Si", "Si", "Si", "Si", "Si", "Si", "Si", "Si", "C", "C", "C", "C", "C", "C", "C", "C", "Si", "Si", "Si", "Si", "Si", "Si", "Si", "Si", "C", "C", "C", "C", "C", "C", "C", "C", "Si", "Si", "Si", "Si", "Si", "Si", "Si", "Si", "C", "C", "C", "C", "C", "C", "C", "C", "Si", "Si", "Si", "Si", "Si", "Si", "Si", "Si", "C", "C", "C", "C", "C", "C", "C", "C", "Si", "Si", "Si", "Si", "Si", "Si", "Si", "Si", "C", "C", "C", "C", "C", "C", "C", "C", "Si", "Si", "Si", "Si", "Si", "Si", "Si", "Si", "C", "C", "C", "C", "C", "C", "C", "C", "Si", "Si", "Si", "Si", "Si", "Si", "Si", "Si", "C", "C", "C", "C", "C", "C", "C", "C", "Si", "Nb", "Nb", "Nb", "Nb", "Nb", "Te", "Nb", "Te", "Nb", "Nb", "Te", "Nb", "Nb", "Nb", "Nb", "Te", "Nb", "Nb", "Te", "Nb", "Nb", "Nb", "Nb", "Te", "Nb", "Nb", "Te", "Nb", "Nb", "Nb", "Nb", "Te", "Nb"], "cartesian_positions_angstrom": [[0.186, 5.183, -15.057], [-2.848, 7.424, -14.994], [-2.21, 3.947, -14.99], [0.383, 2.061, -14.84], [-4.414, 9.936, -14.813], [-1.289, 10.026, -14.485], [2.516, 3.769, -13.708], [-1.589, 6.014, -12.999], [-4.424, 11.639, -12.427], [-3.089, 8.788, -12.429], [-1.526, 11.658, -12.404], [-0.111, 3.568, -12.376], [0.104, 8.856, -12.326], [1.439, 6.191, -12.259], [-0.01, 1.765, -10.44], [-1.534, 9.786, -10.398], [3.1, 1.828, -10.39], [-4.589, 9.8, -10.381], [1.521, 4.421, -10.358], [-3.07, 7.095, -10.332], [-1.557, 4.415, -10.304], [-0.028, 7.099, -10.306], [1.556, 0.914, -9.803], [-1.52, 11.57, -9.788], [-3.067, 8.89, -9.778], [3.079, 3.572, -9.77], [-0.008, 3.524, -9.748], [-0.014, 8.894, -9.751], [1.51, 6.2, -9.715], [-1.554, 6.201, -9.723], [1.545, 0.902, -7.894], [-1.53, 11.557, -7.884], [3.08, 3.562, -7.876], [-3.071, 8.887, -7.87], [-0.004, 3.543, -7.858], [-0.005, 8.886, -7.854], [1.528, 6.208, -7.836], [-1.545, 6.21, -7.836], [-3.071, 10.667, -7.275], [-6.145, 10.666, -7.272], [-4.612, 8.002, -7.263], [1.544, 2.666, -7.261], [-1.541, 7.996, -7.249], [3.074, 5.328, -7.242], [-0.007, 5.319, -7.236], [1.527, 7.991, -7.24], [-4.615, 7.998, -5.352], [-3.074, 10.662, -5.358], [-3.08, 5.329, -5.339], [-1.539, 7.996, -5.344], [-1.537, 2.662, -5.343], [-0.0, 5.324, -5.338], [0.005, 0.004, -5.358], [1.542, 2.664, -5.353], [-1.538, 11.549, -4.73], [1.541, 0.889, -4.729], [-0.001, 8.886, -4.723], [-3.077, 8.885, -4.728], [1.539, 6.216, -4.72], [-1.539, 6.218, -4.721], [3.079, 3.55, -4.726], [0.002, 3.549, -4.721], [-1.538, 11.546, -2.831], [1.538, 0.888, -2.831], [0.0, 8.882, -2.831], [-3.077, 8.882, -2.831], [1.538, 6.217, -2.831], [-1.538, 6.217, -2.831], [3.077, 3.553, -2.831], [0.0, 3.553, -2.831], [-3.077, 12.434, -2.204], [0.0, 1.776, -2.204], [-1.538, 9.77, -2.204], [-4.615, 9.77, -2.204], [0.0, 7.105, -2.204], [-3.077, 7.105, -2.204], [1.538, 4.441, -2.204], [-1.538, 4.441, -2.204], [-3.077, 12.434, -0.317], [0.0, 1.776, -0.317], [-1.538, 9.77, -0.317], [-4.615, 9.77, -0.317], [0.0, 7.105, -0.317], [-3.077, 7.105, -0.317], [1.538, 4.441, -0.317], [-1.538, 4.441, -0.317], [-4.615, 7.993, 0.307], [-3.077, 10.658, 0.307], [-3.077, 5.329, 0.307], [-1.538, 7.993, 0.307], [-1.538, 2.664, 0.307], [0.0, 5.329, 0.307], [0.0, 0.0, 0.307], [1.538, 2.664, 0.307], [-4.615, 7.993, 2.2], [-3.077, 10.658, 2.2], [-3.077, 5.329, 2.2], [-1.538, 7.993, 2.2], [-1.538, 2.664, 2.2], [0.0, 5.329, 2.2], [0.0, 0.0, 2.2], [1.538, 2.664, 2.2], [-3.077, 12.434, 2.831], [0.0, 1.776, 2.831], [-1.538, 9.77, 2.831], [-4.615, 9.77, 2.831], [0.0, 7.105, 2.831], [-3.077, 7.105, 2.831], [1.538, 4.441, 2.831], [-1.538, 4.441, 2.831], [-3.078, 12.426, 4.715], [0.002, 1.773, 4.716], [-1.534, 9.769, 4.723], [-4.614, 9.763, 4.722], [-0.002, 7.106, 4.721], [-3.076, 7.105, 4.721], [1.536, 4.44, 4.716], [-1.54, 4.438, 4.719], [-1.542, 11.545, 5.356], [1.537, 0.877, 5.35], [0.003, 8.884, 5.358], [-3.069, 8.883, 5.355], [1.533, 6.218, 5.343], [-1.543, 6.216, 5.347], [3.079, 3.542, 5.327], [0.0, 3.549, 5.344], [3.075, 3.533, 7.204], [-4.612, 11.533, 7.239], [-1.542, 6.209, 7.238], [-1.543, 11.548, 7.245], [1.518, 6.208, 7.234], [-3.058, 8.891, 7.246], [-0.008, 3.547, 7.236], [0.017, 8.885, 7.252], [3.057, 5.292, 7.802], [-4.605, 8.023, 7.847], [1.553, 2.646, 7.832], [-0.022, 5.331, 7.858], [-1.517, 7.986, 7.866], [-3.074, 5.32, 7.884], [4.609, 2.663, 7.883], [-3.076, 10.661, 7.896], [3.031, 5.28, 9.679], [1.524, 2.63, 9.714], [-4.584, 8.091, 9.74], [-1.453, 8.002, 9.765], [-0.028, 5.342, 9.778], [-1.566, 13.298, 9.782], [1.56, 7.942, 9.805], [-3.093, 10.67, 9.817], [-0.035, 3.52, 10.153], [0.043, 9.003, 10.352], [1.547, 6.137, 10.362], [-2.971, 8.902, 10.394], [1.492, 0.882, 10.458], [-1.55, 11.55, 10.471], [-1.562, 6.207, 10.488], [3.032, 3.523, 10.504], [-0.021, 3.251, 11.961], [-3.046, 7.314, 12.004], [-1.374, 9.882, 12.123], [2.062, 5.015, 12.372], [-0.005, 0.584, 12.433], [2.289, 1.854, 12.442], [0.381, 7.505, 12.853], [-1.399, 5.358, 13.071], [-3.929, 9.628, 13.572], [-0.103, 3.272, 14.418], [-1.874, 11.434, 14.641], [2.852, 3.451, 14.808], [-3.838, 6.814, 14.845], [-1.565, 8.155, 14.852], [1.38, 5.997, 14.92], [1.123, 1.092, 15.346], [-1.39, 5.391, 15.981], [-3.863, 9.608, 16.501], [0.615, 7.239, 17.133], [-0.959, 9.902, 17.119], [-1.252, 2.529, 17.164], [1.044, 3.842, 17.159], [-2.443, 12.508, 17.082], [-2.628, 7.492, 17.708], [1.08, 1.074, 18.297], [-1.354, 5.345, 18.864], [3.073, 2.95, 19.497], [1.565, 5.599, 19.409], [-5.041, 8.967, 19.422], [-2.721, 10.288, 19.418], [-0.001, 8.296, 19.44], [-0.116, 3.205, 20.054], [-2.578, 7.437, 20.605], [0.999, 1.01, 21.234]]}, "structure_relaxed_in_r2scan": {"lattice_angstrom": [[4.615, 2.664, 0.0], [-6.153, 10.658, 0.0], [-2.718, -0.624, 36.699]], "species": ["Nb", "Nb", "Nb", "Nb", "Te", "Nb", "Te", "Te", "Nb", "Nb", "Nb", "Nb", "Nb", "Nb", "Si", "Si", "Si", "Si", "Si", "Si", "Si", "Si", "C", "C", "C", "C", "C", "C", "C", "C", "Si", "Si", "Si", "Si", "Si", "Si", "Si", "Si", "C", "C", "C", "C", "C", "C", "C", "C", "Si", "Si", "Si", "Si", "Si", "Si", "Si", "Si", "C", "C", "C", "C", "C", "C", "C", "C", "Si", "Si", "Si", "Si", "Si", "Si", "Si", "Si", "C", "C", "C", "C", "C", "C", "C", "C", "Si", "Si", "Si", "Si", "Si", "Si", "Si", "Si", "C", "C", "C", "C", "C", "C", "C", "C", "Si", "Si", "Si", "Si", "Si", "Si", "Si", "Si", "C", "C", "C", "C", "C", "C", "C", "C", "Si", "Si", "Si", "Si", "Si", "Si", "Si", "Si", "C", "C", "C", "C", "C", "C", "C", "C", "Si", "Si", "Si", "Si", "Si", "Si", "Si", "Si", "C", "C", "C", "C", "C", "C", "C", "C", "Si", "Si", "Si", "Si", "Si", "Si", "Si", "Si", "C", "C", "C", "C", "C", "C", "C", "C", "Si", "Nb", "Nb", "Nb", "Nb", "Nb", "Te", "Nb", "Te", "Nb", "Nb", "Te", "Nb", "Nb", "Nb", "Nb", "Te", "Nb", "Nb", "Te", "Nb", "Nb", "Nb", "Nb", "Te", "Nb", "Nb", "Te", "Nb", "Nb", "Nb", "Nb", "Te", "Nb"], "cartesian_positions_angstrom": [[0.292, 5.279, -15.059], [-2.682, 7.51, -14.959], [-2.076, 3.964, -15.033], [0.525, 2.082, -14.847], [-4.219, 10.012, -14.857], [-1.128, 10.119, -14.525], [2.586, 3.845, -13.775], [-1.56, 5.976, -13.021], [-4.483, 11.636, -12.447], [-3.074, 8.817, -12.428], [-1.522, 11.632, -12.358], [-0.091, 3.566, -12.405], [0.064, 8.784, -12.365], [1.464, 6.181, -12.268], [-0.027, 1.755, -10.446], [-1.536, 9.78, -10.424], [3.076, 1.83, -10.403], [-4.598, 9.811, -10.404], [1.528, 4.398, -10.382], [-3.064, 7.083, -10.374], [-1.556, 4.403, -10.327], [-0.043, 7.082, -10.333], [1.546, 0.913, -9.772], [-1.53, 11.565, -9.786], [-3.073, 8.885, -9.785], [3.073, 3.562, -9.742], [-0.011, 3.522, -9.737], [-0.012, 8.881, -9.765], [1.508, 6.191, -9.725], [-1.559, 6.185, -9.72], [1.537, 0.9, -7.885], [-1.538, 11.552, -7.894], [3.074, 3.557, -7.868], [-3.078, 8.883, -7.885], [-0.006, 3.541, -7.856], [-0.008, 8.881, -7.869], [1.525, 6.206, -7.845], [-1.55, 6.204, -7.846], [-3.076, 10.66, -7.271], [-6.15, 10.659, -7.26], [-4.617, 7.996, -7.266], [1.538, 2.665, -7.244], [-1.546, 7.992, -7.254], [3.07, 5.328, -7.234], [-0.01, 5.318, -7.233], [1.522, 7.988, -7.24], [-4.616, 7.996, -5.359], [-3.076, 10.659, -5.362], [-3.084, 5.328, -5.344], [-1.542, 7.995, -5.352], [-1.54, 2.663, -5.343], [-0.003, 5.324, -5.341], [0.002, -0.001, -5.358], [1.538, 2.662, -5.349], [-1.539, 11.546, -4.729], [1.54, 0.886, -4.726], [-0.004, 8.884, -4.724], [-3.079, 8.883, -4.728], [1.535, 6.216, -4.718], [-1.542, 6.218, -4.723], [3.078, 3.55, -4.723], [-0.0, 3.55, -4.717], [-1.538, 11.546, -2.831], [1.538, 0.888, -2.831], [0.0, 8.882, -2.831], [-3.077, 8.882, -2.831], [1.538, 6.217, -2.831], [-1.538, 6.217, -2.831], [3.077, 3.553, -2.831], [0.0, 3.553, -2.831], [-3.077, 12.434, -2.204], [0.0, 1.776, -2.204], [-1.538, 9.77, -2.204], [-4.615, 9.77, -2.204], [0.0, 7.105, -2.204], [-3.077, 7.105, -2.204], [1.538, 4.441, -2.204], [-1.538, 4.441, -2.204], [-3.077, 12.434, -0.317], [0.0, 1.776, -0.317], [-1.538, 9.77, -0.317], [-4.615, 9.77, -0.317], [0.0, 7.105, -0.317], [-3.077, 7.105, -0.317], [1.538, 4.441, -0.317], [-1.538, 4.441, -0.317], [-4.615, 7.993, 0.307], [-3.077, 10.658, 0.307], [-3.077, 5.329, 0.307], [-1.538, 7.993, 0.307], [-1.538, 2.664, 0.307], [0.0, 5.329, 0.307], [0.0, 0.0, 0.307], [1.538, 2.664, 0.307], [-4.615, 7.993, 2.2], [-3.077, 10.658, 2.2], [-3.077, 5.329, 2.2], [-1.538, 7.993, 2.2], [-1.538, 2.664, 2.2], [0.0, 5.329, 2.2], [0.0, 0.0, 2.2], [1.538, 2.664, 2.2], [-3.077, 12.434, 2.831], [0.0, 1.776, 2.831], [-1.538, 9.77, 2.831], [-4.615, 9.77, 2.831], [0.0, 7.105, 2.831], [-3.077, 7.105, 2.831], [1.538, 4.441, 2.831], [-1.538, 4.441, 2.831], [-3.075, 12.43, 4.716], [0.005, 1.778, 4.718], [-1.533, 9.771, 4.728], [-4.611, 9.767, 4.726], [-0.002, 7.11, 4.725], [-3.074, 7.109, 4.727], [1.539, 4.444, 4.718], [-1.539, 4.444, 4.722], [-1.539, 11.547, 5.354], [1.542, 0.882, 5.345], [0.005, 8.888, 5.36], [-3.068, 8.886, 5.357], [1.535, 6.223, 5.34], [-1.542, 6.22, 5.347], [3.083, 3.547, 5.323], [0.003, 3.555, 5.339], [3.079, 3.544, 7.2], [-4.604, 11.542, 7.236], [-1.538, 6.216, 7.243], [-1.536, 11.556, 7.25], [1.521, 6.217, 7.233], [-3.054, 8.896, 7.256], [-0.003, 3.555, 7.231], [0.017, 8.888, 7.261], [3.061, 5.303, 7.791], [-4.601, 8.027, 7.861], [1.558, 2.656, 7.82], [-0.017, 5.336, 7.857], [-1.515, 7.99, 7.874], [-3.072, 5.326, 7.886], [4.616, 2.675, 7.872], [-3.069, 10.668, 7.896], [3.033, 5.3, 9.668], [1.537, 2.647, 9.703], [-4.579, 8.093, 9.756], [-1.465, 8.008, 9.778], [-0.022, 5.347, 9.782], [-1.559, 13.328, 9.77], [1.571, 7.951, 9.81], [-3.094, 10.684, 9.825], [-0.028, 3.523, 10.142], [0.037, 8.996, 10.371], [1.552, 6.144, 10.369], [-2.966, 8.912, 10.407], [1.499, 0.909, 10.449], [-1.55, 11.581, 10.459], [-1.557, 6.206, 10.498], [3.038, 3.544, 10.463], [-0.052, 3.29, 11.958], [-3.132, 7.302, 12.005], [-1.371, 9.997, 12.117], [2.069, 4.981, 12.392], [-0.052, 0.532, 12.409], [2.205, 1.83, 12.47], [0.409, 7.454, 12.854], [-1.414, 5.379, 13.04], [-3.94, 9.618, 13.596], [-0.127, 3.245, 14.408], [-1.905, 11.444, 14.612], [2.838, 3.428, 14.841], [-3.834, 6.765, 14.855], [-1.565, 8.087, 14.847], [1.361, 5.991, 14.943], [1.09, 1.076, 15.37], [-1.397, 5.35, 16.008], [-3.876, 9.566, 16.476], [0.59, 7.216, 17.138], [-0.985, 9.875, 17.115], [-1.282, 2.506, 17.172], [1.012, 3.819, 17.163], [-2.464, 12.484, 17.098], [-2.657, 7.465, 17.714], [1.075, 1.032, 18.311], [-1.388, 5.322, 18.866], [3.053, 2.92, 19.484], [1.546, 5.579, 19.411], [-5.06, 8.93, 19.421], [-2.737, 10.264, 19.418], [-0.027, 8.275, 19.46], [-0.153, 3.188, 20.037], [-2.602, 7.416, 20.616], [0.979, 1.032, 21.279]]}}], "notes_on_the_results": {"notes": ["the search could add or remove atoms at the chemical potentials given, as if from a reservoir, and the interface energy includes what that gained; had the two crystals been their only source, with pure elements left over, the same cells would give 1.86 J/m², or less if those elements reacted in turn"]}, "run_times": ["structure search with the learned potential PET-MAD (192 atoms): 1,006 s on 16 vCPUs (AMD EPYC).", "r²SCAN relaxation in our DFT code (192 atoms): 907 s on 16 vCPUs (Intel Xeon).", "r²SCAN single point in our DFT code (192 atoms): 2,046 s on 16 vCPUs (Intel Xeon)."]}